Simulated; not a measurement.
{"formula": "Sc3Au4Si2", "space_group": "C2/m", "property": "Mössbauer parameters", "of": {"nucleus": "197Au"}, "method": {"name": "r²SCAN", "program": "dft", "known_error": "Those of linear gold(I) were 11 to 38% too small, and those of square-planar gold(III) up to 1.9 mm/s off, most of all where the measured one is near zero."}, "notes": ["Spin–orbit coupling is left out, which can move the gradients at and beside Au. In our tests it moved some heavy elements' by next to nothing, and Bi's in Bi₂Se₃ by over half.", "The line was fitted to shifts from −1.47 to +2.45 mm/s, so one outside that range may be further off."], "values": {"sites": {"Au1": {"isomer_shift_mm_per_s": null, "quadrupole_splitting_mm_per_s": 2.95, "Vzz_1e21_V_per_m2": 27.8, "asymmetry": 0.05, "Vzz_axis": "at 85° to its shortest bond (to Si)"}, "Au2": {"isomer_shift_mm_per_s": null, "quadrupole_splitting_mm_per_s": 3.95, "Vzz_1e21_V_per_m2": 37.2, "asymmetry": 0.04, "Vzz_axis": "at 87° to its shortest bond (to Si)"}}}, "structure": {"cell": {"a": 10.052, "b": 4.338, "c": 8.346, "beta": 116.2}, "sites": [["Sc", "2a", 0, 0, 0], ["Sc", "4i", 0.344, 0, 0.3194], ["Au", "4i", 0.0871, 0, 0.4086], ["Au", "4i", 0.2991, 0, 0.9449], ["Si", "4i", 0.3816, 0, 0.7122]], "relaxed_in": "r²SCAN", "starting_structure": "a calculated one from the Alexandria database"}, "ground_state": {"method": "r²SCAN", "program": "dft", "energy_above_hull_meV_per_atom": 82, "magnetic_order": "none"}, "notes_on_the_results": {"notes": ["The parameters are for atoms at rest. Velocities are for the γ ray of 77.3 keV. The splitting has the sign of eQVzz, for the ground level's tabulated quadrupole moment Q of +547 mb (Stone, IAEA, INDC(NDS)-0833, 2021). A site's number counts its element's sites in the structure's order.", "At Au1 the isomer shift comes out as +4.07 mm/s.", "At Au2 the isomer shift comes out as +4.76 mm/s.", "By Löwdin's projections in the DFT code, Au1's d orbitals hold 9.56 electrons, and dxy + dx²−y² − (dxz + dyz)/2 − dz² is −0.08, with z along the axis of Vzz; Au2's d orbitals hold 9.58 electrons, and dxy + dx²−y² − (dxz + dyz)/2 − dz² is −0.07, with z along the axis of Vzz. These counts move charge from anions to cations, so they compare only between sites with like neighbours, and to about 0.03 electron. A positive imbalance makes Vzz more positive, but uneven p orbitals, which aren't counted, often outweigh it.", "The isomer shift is against a source in Pt, from the density at the nucleus by a straight line that is fitted to the measured shifts of 12 sites. It misses those by nearly a fifth of their range, so the shift isn't given as a value."]}, "run_times": {"this_property": ["r²SCAN single point with electric field gradients (9 atoms, 2,700 k-points): 80 s on 16 vCPUs (Intel Xeon).", "r²SCAN single point with electric field gradients on a coarser k-mesh as a check (9 atoms, 1,344 k-points): 3.0 min on 4 vCPUs (Intel Xeon).", "r²SCAN single point (9 atoms, 576 k-points): 14 s on 16 vCPUs (AMD EPYC).", "Together these used 37 vCPU-minutes."]}}